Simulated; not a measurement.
{"formula": "Zn2Si2AsP3", "space_group": "C2", "property": "point defect", "of": {"defect": "interstitial H"}, "method": {"name": "HSE06 supercell at one k-point, with the atoms held where r²SCAN left them after a search in PBEsol, and corrected for its size", "program": "VASP 6.6.1, with our DFT code for the band gap and the permittivities, and pydefect 0.10.1 for the correction", "known_error": "Hydrogen's levels were 0.09 eV from measured ones on average in eight semiconductors."}, "notes": ["Charges from +1 to −1 were calculated, in a supercell of 48 atoms whose images lie 10.1 Å apart. There, at one k-point, VASP relaxed 13 defect structures with PBEsol, and then, with r²SCAN, the best at each charge that the defect held. A relaxation stops, often at its first step in the second functional, once it is predicted to gain under 4 meV more in the first or 8 meV in the second, and that gain is counted. One that runs out of steps may have up to 50 meV left. The size correction (after Kumagai and Oba) uses a static permittivity of 11.5 to 11.6 by axis.", "Only a few of its possible places were calculated, so a lower one may have been missed. Only the nearest neighbours are listed, so longer bonds may be left out.", "The remaining notes are on the crystal's structure and ground state.", "The gap in r²SCAN is typically 20 to 30% too narrow, by our tests."], "structure": {"cell": {"a": 11.867, "b": 5.424, "c": 5.443, "beta": 116.99}, "sites": [["Zn", "4c", 0.1287, 0, 0.8704], ["Si", "4c", 0.1269, 0.5136, 0.3824], ["As", "2a", 0, 0.2698, 0], ["P", "2b", 0, 0.7427, 0.5], ["P", "4c", 0.2499, 0.7595, 0.268]], "relaxed_in": "r²SCAN", "starting_structure": "a calculated one from the Materials Project"}, "values": {"host_band_gap_eV": 1.9, "stable_charges": [1, -1], "transition_levels": [{"charges": "+1/-1", "above_valence_band_eV": 1.16, "below_conduction_band_eV": 0.74}]}, "ground_state": {"method": "r²SCAN", "program": "our DFT code", "energy_above_hull_meV_per_atom": 4, "magnetic_order": "none"}, "notes_on_the_results": {"notes": ["VASP then ran HSE06 on three of the defect's structures and on the perfect cell, with the atoms held. Those are the states that were stable in r²SCAN or might become so, and the hybrid hasn't tested any other charge. The valence-band top is the perfect cell's highest level, moved by r²SCAN's step from its k-point to the true top, and the gap of 1.9 eV is HSE06's by our DFT code.", "As the Fermi level rises through the gap, the defect's charge goes from +1 to −1. (+1/−1) lies 1.16 eV above the valence-band top and 0.74 eV below the conduction-band bottom. It takes more than one electron at once (negative U), and there the charge 0 lies 0.70 eV higher by a hydrogen-like estimate.", "Counting from the valence-band top, the study from r²SCAN's energies, in the same gap, has (+1/−1) at 1.15 eV.", "At a charge of +1, it has 1 P at 1.39 Å. At a charge of −1, it has 1 Si at 1.53 Å."]}, "run_times": {"this_property": ["Our DFT code, r²SCAN single point (8 atoms, 60 k-points): 5 s on 4 vCPUs (Intel Xeon).", "Our DFT code, HSE06 single point with band energies (8 atoms, 5×5×5 k-mesh, bands at 3 k-points): 59 s on 16 vCPUs (Intel Xeon).", "Our DFT code, r²SCAN single point with band energies (8 atoms, 128 k-points, bands at 4 k-points): 8 s on 4 vCPUs (Intel Xeon).", "Our DFT code, r²SCAN DFPT Γ-point phonons, permittivity and Born charges with their ground state (8 atoms, 128 k-points, 320-point k-mesh for the field's response in a reduced basis): 3.0 min on 16 vCPUs (Intel Xeon).", "pydefect, finite-size charge corrections, 15 runs: 2 to 3 s each on 4 vCPUs (AMD EPYC), summing to 37 s.", "Its runs, timed or not, include those on the perfect crystal, and the semilocal search for the defect's structures."]}}